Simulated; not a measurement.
{"formula": "ZnVMoO4", "space_group": "C2/c", "property": "altermagnetism and spin splitting", "method": {"name": "r²SCAN+U (U = 1 eV on V and 2.7 eV on Mo)", "program": "dft", "known_error": "Its classing of a given order agreed with a second analysis for all 137 antiferromagnets in our tests, and r²SCAN overstated the largest splitting by 40% in the one metal that we set against photoemission (Yang et al., arXiv:2405.12575)."}, "notes": ["A mean splitting is over a k-mesh with points where symmetry allows no splitting, which in our tests made it typically 5% too low, and can hide most of a small one.", "The remaining notes are on the crystal's structure and ground state.", "The gap in r²SCAN+U may be too narrow, but a U on Mo or W can also open a gap in a crystal that is really a metal.", "r²SCAN+U can choose the wrong magnetic order, or give one to a crystal that really has none.", "With a U, an order of the d orbitals can distort a crystal far more than it really does."], "caution": "The crystal's structure or ground state is in some doubt; see the notes after the results.", "structure": {"cell": {"a": 8.543, "b": 8.617, "c": 6.031, "beta": 134.48}, "sites": [["Zn", "4e", 0, 0.3756, 0.25], ["V", "4c", 0.25, 0.25, 0], ["Mo", "4a", 0, 0, 0], ["O", "8f", 0.0071, 0.2463, 0.9855], ["O", "8f", 0.2447, 0.0164, 0.9933]], "relaxed_in": "r²SCAN+U (U = 1 eV on V and 2.7 eV on Mo)", "starting_structure": "a calculated one from the Alexandria database"}, "values": {"is_altermagnet": true, "largest_spin_moment_within_a_sphere_μB": 1.69, "wave_type": "d", "mean_splitting_in_the_top_1_eV_of_filled_states_eV": 0.067, "mean_splitting_in_the_bottom_1_eV_of_empty_states_eV": 0.093, "largest_splitting_in_those_filled_states_eV": 0.332, "is_clearly_below_other_sorts_of_order": true, "best_other_order_less_best_altermagnet_meV_per_magnetic_atom": 14}, "ground_state": {"method": "r²SCAN+U", "program": "dft", "energy_above_hull_meV_per_atom": 7, "magnetic_order": "antiferromagnetic"}, "notes_on_the_results": {"notes": ["In the calculated order, spins are opposed in all of the Mo–Mo pairs at 3.02 Å and in half of the Mo–V pairs at 3.04 Å. The real crystal's pattern can be another.", "It is an altermagnet, of d-wave type. No translation or inversion takes one spin's atoms to the other's, but a twofold rotation does. So the two spins' bands are split, with a sign that changes across two surfaces through Γ. Of the orders that were searched, the best that isn't an altermagnet lies 16 meV per V or Mo atom higher. That compares the best order of each sort on the structure and k-points of the search's rougher runs, and so leaves out what each gains by relaxing. An order that alternates from cell to cell is no altermagnet. For each of the 5 distinct ways to double the cell, the one that is most like this order was also run, with no atom moved from this order's own relaxed structure. The lowest of those, which alternates across the (110) planes, lies 14 meV per V or Mo atom higher. The energy that is given for the best other order counts the lowest of the doubled cells too.", "The splittings leave out spin–orbit coupling, and are between each band and the same band of the other spin at its k-point. The largest splitting found in the top 1 eV of the filled states is 0.33 eV, between −0.61 and −0.27 eV from the valence top, at a point near k = (0.45, 0.54, −0.44). Bands are paired in order of energy, which understates a splitting where they cross. Here k is in the reciprocal axes of the conventional cell.", "Its class and wave type belong to the distorted crystal, and can be others in space group Imma, with which the relaxation began.", "The remaining notes are on the crystal's structure and ground state.", "The crystal's structure is within 0.1 Å of space group Imma.", "The crystal's relaxation began in space group Imma with 14 atoms in the primitive cell, and didn't keep that symmetry.", "A U works against bonds between atoms of Mo or W, and favours moments in their place: in our tests with r²SCAN, it removed the pairs of MoO₂'s measured structure, and took the real La₂Mo₂O₇ from 9 to 67 meV per atom above the hull. Here such atoms have moments and lie near enough to bond, so those moments, the structure and any gap may be false, and the crystal may seem more stable than it is."]}, "run_times": {"this_property": ["r²SCAN+U single point, 6 runs (spin-polarised): from 15 s (14 atoms, 128 k-points) to 58 s (28 atoms, 64 k-points) on 16 vCPUs (AMD EPYC), summing to 3.7 min."]}}